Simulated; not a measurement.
{"formula": "MnTiVSe2S2", "space_group": "Cm", "property": "magnetocrystalline anisotropy and orbital moments", "method": {"name": "r²SCAN with spin–orbit coupling, in the projected form, by second variation, without the spins' canting", "program": "dft", "known_error": "Our tests hardly cover such a crystal, and so don't give its error. r²SCAN has no unique form for spins that can tilt. On 60 random magnets with small cells, in the DFT code but with older PAW data and coarser k-meshes, the spin–orbit part in its multicollinear form, which we trust less, differed from the projected form's by a median of 21%, and had the other sign for 6."}, "notes": ["These values belong to the calculated collinear order, which may well not be the real one, and another order would have others.", "In the calculated order, spins are opposed in all of the Mn–V pairs at 3.06 Å and in all of the Mn–Mn pairs at 3.58 Å. The real crystal's pattern can be another.", "The anisotropy is for 0 K, and includes the dipolar energy. We haven't tested the orbital moments against measurements.", "The remaining notes are on the crystal's structure and ground state.", "r²SCAN can choose the wrong magnetic order, or give one to a crystal that really has none."], "caution": "Some of these results are doubtful; see the notes after them.", "structure": {"cell": {"a": 13.544, "b": 3.576, "c": 6.207, "beta": 116.62}, "sites": [["Mn", "2a", 0, 0, 0], ["Ti", "2a", 0.2604, 0, 0.2179], ["V", "2a", 0.748, 0, 0.7925], ["Se", "2a", 0.3682, 0, 0.7051], ["Se", "2a", 0.6399, 0, 0.3158], ["S", "2a", 0.1303, 0, 0.8142], ["S", "2a", 0.8782, 0, 0.2145]], "relaxed_in": "r²SCAN", "starting_structure": "a calculated one from the Open Quantum Materials Database"}, "values": {"anisotropy_constant_MJ_per_m3": 0.3, "anisotropy_energy_meV_per_magnetic_atom": 0.12, "easy_axis": "[−0.06 0.04 1]", "hard_axis": "[−0.58 1 −0.71]", "direction_is_clear_of_the_known_error": null, "orbital_moments_μB": {"spins along [−0.06 0.04 1]": {"Mn": 0.017, "Ti": -0.002, "V": -0.016}, "spins along [0.15 1 0.17]": {"Mn": 0.011, "Ti": 0.002, "V": -0.014}}}, "ground_state": {"method": "r²SCAN", "program": "dft", "energy_above_hull_meV_per_atom": 0, "magnetic_order": "antiferromagnetic"}, "notes_on_the_results": {"notes": ["These values may be far off, even in sign, since it is an insulator whose V has 2 of one spin's d orbitals, and none of the other's, over 80% full.", "Spin–orbit coupling is added to the collinear state by second variation. In r²SCAN the spin moments within atomic spheres are Mn ±4.16, V ±1.96 μB. The magnetic atoms are taken to be those of Mn and V. Without spin–orbit coupling, and on a rough k-mesh, the gap is about 0.4 eV.", "The easiest direction comes out as [−0.06 0.04 1]. Spins along [0.15 1 0.17] cost 0.124 meV per magnetic atom more, and along [−0.58 1 −0.71], the hardest, 0.149. The barrier between the first two is K = 0.297 MJ/m³, to within about 0.001 from the k-points and their smearing. In our tests on insulators semilocal functionals have missed by as much as this K, so which direction is easiest is in some doubt. The order has less symmetry than the crystal, and this is for the domain whose spins are reversed by the shortest step along [110] and kept by that along [1 −1 0].", "In meV per magnetic atom, the energy along [0.15 1 0.17] less that along [−0.06 0.04 1] is made of +0.097 from spin–orbit coupling in second variation and +0.028 from the dipolar fields between the atoms (without a sample's shape). Half the change in each element's spin–orbit energy is Mn +0.053, Ti +0.007, V +0.004, Se +0.038, S −0.006. That splits what two elements cause together equally between them, and would add up to the first part if second order were exact.", "Orbital moments are means over a site's atoms, projected on orthogonalised (Löwdin) atomic orbitals, in second variation, and positive where parallel to the atom's spin.", "The dipolar part is summed over the spin density of the run without spin–orbit coupling. It leaves out each atom's field on itself, taking an atom to be all the points that lie nearest to it. With touching spheres as the atoms, it would be +0.027 meV per magnetic atom, in place of +0.028.", "In its projected form, r²SCAN sees the spin density only along the direction that is being tested, so a tilt of the spins away from that direction has no exchange field. Symmetry lets the spins cant when they lie along some of these directions. The projected form leaves out the energy of that canting, which can exceed the whole anisotropy, and reverse its sign. Second variation in the multicollinear form, which includes canting but can also give an ion a false anisotropy, above all one of spin ½, would make the whole energy along [0.15 1 0.17] less that along [−0.06 0.04 1] +0.129 meV per magnetic atom, in place of +0.124.", "The finest k-mesh has 512 points, with a smearing of 0.05 eV. The directions are compared by their free energies at that smearing. The PAW data and the cutoff, of 528 eV, are the defaults of the DFT code.", "The remaining notes are on the crystal's structure and ground state.", "In its magnetic order, a distortion shifts atoms by up to 0.01 Å, which is averaged out in the structure that is given.", "Without a U, the gap in r²SCAN of a compound with moments on an open d shell can be several times too narrow."]}, "run_times": {"this_property": ["r²SCAN single point (14 atoms, 64 k-points, spin-polarised): 28 s on 8 vCPUs (Intel Xeon).", "NumPy and SciPy, dipolar sum over the spin density: 6 s on 8 vCPUs (Intel Xeon).", "r²SCAN single point with force-theorem magnetic anisotropy, continued from the converged state, 3 runs (14 atoms, 64 k-points, spin-polarised): from 96 s to 10 min (512-point k-mesh for the non-self-consistent bands) on 8 vCPUs (Intel Xeon), summing to 20 min.", "Together these used 2.7 vCPU-hours."]}}